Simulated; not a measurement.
{"formula": "La4NTeSe2", "space_group": "Cmcm", "property": "plasma frequency and Fermi velocity", "method": {"name": "r²SCAN+rVV10", "program": "The DFT code and BoltzTraP2 26.3.1", "known_error": "In our tests on 28 metals, its plasma frequencies missed the measured ones by 13% in the median and were mostly too high, most of all in the magnets Fe and FeSn, at 1.7 and 2.6 times the measured."}, "notes": ["BoltzTraP2 interpolated the bands from 258 irreducible k-points. The sums over the Fermi surface are at 300 K, without spin–orbit coupling. The plasma frequency is Drude's, unscreened. All electrons are taken to have one mean free path λ, which isn't calculated. Correlations that make electrons heavier are left out."], "structure": {"cell": {"a": 4.187, "b": 14.229, "c": 15.279}, "sites": [["La", "4a", 0, 0, 0], ["La", "4c", 0, 0.4102, 0.25], ["La", "8f", 0, 0.2746, 0.6278], ["N", "4c", 0, 0.8215, 0.25], ["Te", "4c", 0, 0.0935, 0.25], ["Se", "8f", 0, 0.3613, 0.0574]], "relaxed_in": "r²SCAN+rVV10", "starting_structure": "a calculated one from the Alexandria database"}, "values": {"plasma_frequency_eV": 2.14, "rms_fermi_velocity_1e5_m_per_s": 2.65, "resistivity_times_mean_free_path_1e-16_ohm_m2": 30.6, "lowest_plasma_frequency_eV": 1.63, "highest_plasma_frequency_eV": 2.49, "resistivity_times_mean_free_path_along_best_axis_1e-16_ohm_m2": 22.9, "resistivity_times_mean_free_path_along_worst_axis_1e-16_ohm_m2": 47.3}, "ground_state": {"method": "r²SCAN+rVV10", "program": "dft", "energy_above_hull_meV_per_atom": 72, "magnetic_order": "none"}, "notes_on_the_results": {"notes": ["The plasma frequency is 2.49 eV along b, 2.21 along a and 1.63 along c, with a root mean square of 2.14. On their own k-mesh, these sums have 0.71 states per eV and atom at the Fermi level.", "The resistivity times λ is 22.9 × 10⁻¹⁶ Ω m² along b, 30.1 along a and 47.3 along c, with a harmonic mean of 30.6."]}, "run_times": {"this_property": ["r²SCAN+rVV10 single point with band energies, 5 runs (16 atoms, 180 k-points): from 22 s (bands at 48 k-points) to 90 s (bands at 258 k-points) on 16 vCPUs, summing to 3.8 min.", "BoltzTraP2, band interpolation and Boltzmann transport, 3 runs (16 atoms): from 3 s (6 bands, 48 irreducible k-points) to 3 s (8 bands, 258 irreducible k-points) on 4 vCPUs (AMD EPYC), summing to 9 s.", "Together these used 61 vCPU-minutes."]}}